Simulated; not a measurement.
{"title": "Dissociative adsorption, on bare W(110): Ta(NMe₂)₅ dissociates at its bond to NMe₂", "sort": "dissociative adsorption", "process": "Steps of this sort occur in chemical vapour and atomic layer deposition. These molecules and this surface are one of many combinations that were calculated for comparison, and need not be a working process.", "equation": "Ta(NMe₂)₅ → Ta(NMe₂)₄* + NMe₂*", "notation": "A star marks what is bound to the surface. NMe₂ is dimethylamido.", "surface": "bare W(110)", "molecules": ["Ta(NMe₂)₅, pentakis(dimethylamido)tantalum (PDMAT)"], "series": [{"series": "on several surfaces: Ta(NMe₂)₅ dissociates at its bond to NMe₂", "what_changes": "the surface", "here": "bare W(110)"}, {"series": "on bare W(110): TaL₅ dissociates at its bond to L", "what_changes": "the ligand L", "here": "NMe₂"}], "method": {"slab": "The slab was cut from the bulk crystal, with 4 atomic layers. The lowest 2 are held at the bulk's places. The cell has r²SCAN+rVV10's own lattice constants. For this record DFT relaxed all but the 32 held atoms of the slab's 64 (W₆₄), in a periodic cell of 10.95 by 10.95 Å at 109° (1.13 nm²) that is 27.5 Å high.", "dft": "Plane-wave PAW DFT in our DFT code, with a cutoff of 510 eV (around which the plane waves fade out), a 3×3 mesh of k-points centred on Γ, Gaussian smearing of 0.2 eV and a dipole correction. Each gas is one molecule in a box, at the same cutoff. Structures were converged on r²SCAN+rVV10's own forces, to 0.03 eV/Å unless a doubt says otherwise, by our optimiser, in which a learned potential only chooses the next point. Each energy is then a single point with a search for lower electronic states, magnetic ones included. The values in rev-vdW-DF2 and RPBE are such single points on r²SCAN+rVV10's structures, and not those methods' own minima or saddles. RPBE has no dispersion term, so can put a state that dispersion binds, as it does a large adsorbed molecule, far too high.", "search": "Paths were searched with the potential PET-MAD (PET-MAD-S 1.6, learned from r²SCAN without spin), with D3(BJ) added. From 8 choices of reacting atoms it relaxed 224 poses with the bonds half made, tried to climb from 33 of them to saddles, and drove the bonds from 20 other starts, and found 6 paths, repeats included. The choices were of these sorts: over one W atom; with the molecule's Ta brought to a W atom bonded to ten W, and its N to a W atom bonded to ten W; with only the ligand brought to a W atom bonded to ten W. A second learned potential made 164 further searches for saddles and relaxed 200 poses of the adsorbed gas. The path that is given began as the second potential's proposal. 6 of the lowest paths were then tried in DFT. The record gives one that runs downhill from the gas if there is one, and otherwise the lowest, preferring those without side reactions. Each saddle has a negative curvature in DFT, and was followed down on both sides. A lower path, or another reaction altogether, may exist. Any barrier between the gas and the path's start wasn't searched for in DFT.", "zero_point_terms": "They are harmonic, from the vibrations of 15 atoms at and around the reacting bonds, with all the others held. Each is for r²SCAN+rVV10's own states, and needn't suit a method whose value is between others. None is given for a value whose free molecule isn't wholly among those atoms.", "warnings": "The optimiser's points go through the program's interface for dynamics, which can warn of a trajectory's energy whenever the search jumps to an unrelated structure. A real change of electronic state at a given structure shows against its single point, and is then listed as a doubt."}, "known_errors": ["This sort of step missed our check against measurements. Against 10 barriers from the gas to the dissociation of H₂, CH₄ and NH₃ on elemental metals, derived from experiments, r²SCAN+rVV10 was off by 0.34 eV on average (55% of their mean size), and too low in 9. Of 24 differences over 0.3 eV between those cases, r²SCAN+rVV10 had the right sign in 24, and was off by 0.26 eV (35%) on average. Most of the references are for a rigid face, where ours relaxes. That of H₂ on Ru is on the way in from the gas, where ours is a later saddle. No precursor was checked.", "In 97 random steps of this kind, searched with one potential, a second search with twice the tries found a path more than 0.1 eV lower, or one with no barrier, in 16, where barriers averaged 0.9 eV. Three slower ones hadn't ended, and neither search can find a mechanism that wasn't among its routes.", "On our structures, mostly of non-metals, VASP's single points repeated 133 of r²SCAN+rVV10's barriers to 0.008 eV on average (1% of their mean size), and 159 reaction energies to 0.012 eV (1%). A finer k-mesh moved such values by under 0.01 eV on average (under 1%), and by 0.17 eV at most.", "Energies are electronic ones, extrapolated to no smearing, with no zero-point, thermal or entropy terms and no spin–orbit coupling. They hold for this slab and coverage, and the slab's size wasn't varied for this case."], "doubts": ["Some of these results are doubtful; see the notes after them."], "reacting_bonds": {"site_and_mechanism": "with only the ligand brought to a W atom bonded to ten W", "bonds_to_break": ["Ta65–N67"], "pairs_that_the_search_drew_together": ["N67–W52"]}, "outcome": "One saddle was found on the path.", "values": [{"quantity": "barrier, with further reactions", "definition": "The energy of the saddle less that of the path's start. It isn't that of the equation as written, since other bonds have changed too (in the path's start, W50–Ta65, W51–Ta65, W54–Ta65, W54–N103 and W55–Ta65 formed, and Ta65–N103 parted).", "eV": {"r²SCAN+rVV10": 0.04, "rev-vdW-DF2": 0.03, "RPBE": -0.01}, "agreement": "The slab's 2 methods with dispersion span 0.01 eV.", "zero_point_term_to_add_eV": {"r²SCAN+rVV10": -0.01}}, {"quantity": "saddle's energy from the gas", "definition": "The energy of the saddle less that of the reactants apart. It's negative where the saddle lies below the gas's level.", "eV": {"r²SCAN+rVV10": -2.54, "rev-vdW-DF2": -2.04, "RPBE": 1.65}, "agreement": "The slab's 2 methods with dispersion agree on the sign, and span 0.50 eV, or 20% of r²SCAN+rVV10's value. RPBE, without dispersion, has the opposite sign to r²SCAN+rVV10."}, {"quantity": "reverse barrier", "definition": "The energy of the saddle less that of the path's end.", "eV": {"r²SCAN+rVV10": 1.04, "rev-vdW-DF2": 0.96, "RPBE": 1.17}, "agreement": "The slab's 2 methods with dispersion span 0.08 eV, or 8% of r²SCAN+rVV10's value.", "zero_point_term_to_add_eV": {"r²SCAN+rVV10": 0.0}}, {"quantity": "largest rise, with further reactions", "definition": "Each method's own largest rise from one state to a later one, between the reactants and the products, among the states that it calculated. In r²SCAN+rVV10 it's from the path's start to the saddle. It isn't that of the equation as written, since other bonds have changed too (in the path's start, W50–Ta65, W51–Ta65, W54–Ta65, W54–N103 and W55–Ta65 formed, and Ta65–N103 parted).", "eV": {"r²SCAN+rVV10": 0.04, "rev-vdW-DF2": 0.03, "RPBE": 1.66}, "agreement": "The slab's 2 methods with dispersion span 0.01 eV.", "zero_point_term_to_add_eV": {"r²SCAN+rVV10": -0.01}}, {"quantity": "reaction energy", "definition": "The energy of the path's end less that of the reactants apart. It's negative where the step releases energy. The product is the minimum in which this path ends, and may not be the lowest.", "eV": {"r²SCAN+rVV10": -3.58, "rev-vdW-DF2": -2.99, "RPBE": 0.48}, "agreement": "The slab's 2 methods with dispersion agree on the sign, and span 0.59 eV, or 16% of r²SCAN+rVV10's value. RPBE, without dispersion, has the opposite sign to r²SCAN+rVV10."}, {"quantity": "reaction energy to the lowest product found", "definition": "The same equation's energy, to the lowest product of a separate search over sites and conformers, which a learned potential proposed and DFT relaxed. No path to that product was calculated. This case's series take this value. Its route or site, before it relaxed: with only the ligand brought to a W atom bonded to ten W. In it Ta65 is bonded to N85, N103, N67, N94, W58, W54 and W59; N76 is bonded to C77, C75, W52 and W51.", "eV": {"r²SCAN+rVV10": -4.71, "rev-vdW-DF2": -4.03, "RPBE": -0.38}, "agreement": "The slab's 2 methods with dispersion agree on the sign, and span 0.68 eV, or 14% of r²SCAN+rVV10's value. RPBE, without dispersion, has the same sign as r²SCAN+rVV10."}], "notes": ["No rate is given, since the barrier or the vibrations that were calculated don't support one."], "states": {"about": "All of these are r²SCAN+rVV10's, unless a key names another method. An atom's number is its place in the cell, and a bonded neighbour is any atom within about 1.3 times the sum of the covalent radii, which at a saddle can be a mere contact. Energies count from the surface before the step, with any arriving gas far away. An imaginary wavenumber is from DFT's curvature along a direction that the optimiser's model gave, so its size is a lower limit. Where a molecule has no bound empty level, its LUMO is a state of its box. A d band's centre is taken from 10 eV below the Fermi level to 5 eV above. The dipole is the whole cell's, and is positive where its positive end is on top.", "in_order": [{"state": "the surface before the step", "is": "a minimum", "bonded_neighbours_Å": {"W52": "10 W at 2.68 to 3.16"}, "bader_charges_e": {"W52": -0.06}, "work_function_eV": 4.99, "d_band_centres_from_the_fermi_level_eV": {"W52": -0.2}, "dipole_e_Å": 0.06}, {"state": "the arriving gas", "is": "a molecule of TaC₁₀H₃₀N₅", "lengths_Å": {"Ta65–N67": 2.03}, "bonded_neighbours_Å": {"Ta65": "N94 1.98, N67 2.03, N103 2.03, N76 2.04, N85 2.04", "N67": "C68 1.44, C66 1.45, Ta65 2.03"}, "bader_charges_e": {"Ta65": 2.64, "N67": -1.22}, "homo_lumo_gap_eV": {"r²SCAN+rVV10": 3.62}}, {"state": "the path's start", "is": "a minimum", "energy_eV": -2.58, "lengths_Å": {"Ta65–N67": 2.34, "N67–W52": 3.53}, "bonded_neighbours_Å": {"W52": "10 W at 2.67 to 3.15", "Ta65": "N85 2.07, N94 2.09, N76 2.31, N67 2.34, N103 2.44, W55 2.93, W50 2.99, W54 3.12, W51 3.26", "N67": "C68 1.47, C66 1.48, W51 2.27, Ta65 2.34"}, "bader_charges_e": {"W52": -0.04, "Ta65": 2.12, "N67": -1.2, "sum over the atoms from the gas": -0.89}, "work_function_eV": 3.35, "dipole_e_Å": 1.08, "other_bonds_since_the_reactants": "W50–Ta65, W50–N76, W51–Ta65, W51–N67, W54–Ta65, W54–N103, W55–Ta65, W62–C77 and 1 more formed, and Ta65–N103 parted"}, {"state": "the saddle", "is": "a saddle", "energy_eV": -2.54, "lengths_Å": {"Ta65–N67": 2.59, "N67–W52": 3.41}, "imaginary_wavenumber_per_cm": 41, "bonded_neighbours_Å": {"W52": "10 W at 2.66 to 3.16", "Ta65": "N85 2.07, N94 2.09, N76 2.28, N103 2.30, N67 2.59, W55 2.95, W50 2.98, W54 3.10, W51 3.29", "N67": "C68 1.47, C66 1.48, W51 2.18, Ta65 2.59"}, "bader_charges_e": {"W52": -0.03, "Ta65": 2.11, "N67": -1.18, "sum over the atoms from the gas": -0.86}, "work_function_eV": 3.36, "dipole_e_Å": 1.08, "other_bonds_since_the_reactants": "W50–Ta65, W50–N76, W51–Ta65, W51–N67, W54–Ta65, W54–N103, W55–Ta65, W62–C77 and 1 more formed"}, {"state": "the path's end", "is": "a minimum", "energy_eV": -3.58, "lengths_Å": {"Ta65–N67": 4.55, "N67–W52": 2.18}, "bonded_neighbours_Å": {"W52": "N67 2.18, 10 W at 2.69 to 3.17", "Ta65": "N85 2.02, N94 2.10, N103 2.11, N76 2.13, W54 2.86, W50 3.04, W55 3.18", "N67": "C68 1.47, C66 1.47, W52 2.18, W51 2.26"}, "bader_charges_e": {"W52": 0.26, "Ta65": 2.08, "N67": -1.19, "sum over the atoms from the gas": -0.87}, "work_function_eV": 2.93, "dipole_e_Å": 1.35, "other_bonds_since_the_reactants": "W50–Ta65, W50–N76, W51–N67, W54–Ta65, W54–N103, W55–Ta65 and W58–H107 formed"}]}, "structures": {"about": "Positions in Å of the reacting groups and the atoms that hold them, with the vacuum along +z. The slab is periodic in its plane, so two bonded atoms may be printed a cell apart. The minima and saddles are r²SCAN+rVV10's.", "the path's start": "W50 6.38 -2.61 12.75; W51 5.54 0.01 12.83; W52 4.55 2.60 12.63; W54 9.10 -2.54 12.86; W55 8.26 0.02 12.63; W58 11.88 -2.58 12.64; W62 3.61 -2.58 12.65; Ta65 7.46 -1.21 15.16; C66 4.51 0.24 15.96; N67 5.70 0.32 15.07; C68 6.09 1.72 15.28; H69 3.75 0.95 15.62; H70 4.06 -0.74 15.98; H71 4.80 0.49 16.98; H72 7.07 1.95 14.82; H73 6.19 1.96 16.34; H74 5.31 2.42 14.91; C75 6.25 -4.18 15.42; N76 5.88 -2.86 14.88; C77 4.44 -2.79 15.05; H78 6.46 -4.14 16.49; H79 7.16 -4.55 14.93; H80 5.46 -4.91 15.24; H81 4.03 -1.83 14.69; H82 4.07 -2.95 16.07; H83 3.94 -3.65 14.49; C84 8.14 0.83 17.38; N85 8.54 0.32 16.07; C86 9.68 1.12 15.71; H87 7.20 0.40 17.72; H88 8.02 1.93 17.34; H89 8.91 0.63 18.13; H90 9.41 2.18 15.54; H91 10.14 0.80 14.77; H92 10.45 1.10 16.50; C93 6.09 -2.13 17.87; N94 7.31 -1.90 17.13; C95 8.41 -2.03 18.06; H96 5.21 -2.04 17.25; H97 5.99 -1.40 18.68; H98 6.07 -3.12 18.36; H99 8.52 -3.07 18.40; H100 9.35 -1.71 17.62; H101 8.24 -1.43 18.97; C102 10.71 -1.98 15.39; N103 9.45 -2.62 15.00; C104 9.56 -3.95 15.62; H105 10.77 -0.94 15.11; H106 10.91 -2.07 16.47; H107 11.58 -2.53 14.92; H108 10.50 -4.43 15.27; H109 9.62 -3.88 16.71; H110 8.75 -4.61 15.35", "the saddle": "W50 6.38 -2.61 12.74; W51 5.53 0.02 12.85; W52 4.56 2.61 12.62; W54 9.10 -2.53 12.85; W55 8.24 0.02 12.64; W58 11.88 -2.59 12.64; W62 3.60 -2.59 12.65; Ta65 7.48 -1.27 15.17; C66 4.16 0.30 15.72; N67 5.46 0.35 15.01; C68 5.94 1.70 15.38; H69 3.64 1.26 15.59; H70 3.47 -0.45 15.34; H71 4.30 0.15 16.80; H72 6.95 1.88 15.02; H73 5.92 1.84 16.46; H74 5.25 2.48 14.97; C75 6.34 -4.26 15.36; N76 5.95 -2.94 14.86; C77 4.53 -2.84 15.10; H78 6.62 -4.23 16.42; H79 7.21 -4.67 14.82; H80 5.52 -4.98 15.23; H81 4.16 -1.83 14.98; H82 4.22 -3.21 16.09; H83 3.96 -3.58 14.43; C84 7.99 0.77 17.44; N85 8.42 0.30 16.13; C86 9.51 1.19 15.77; H87 7.07 0.30 17.77; H88 7.84 1.86 17.43; H89 8.77 0.58 18.19; H90 9.17 2.23 15.66; H91 9.98 0.92 14.82; H92 10.29 1.19 16.56; C93 5.95 -2.12 17.81; N94 7.22 -1.94 17.14; C95 8.26 -2.11 18.12; H96 5.12 -1.84 17.18; H97 5.90 -1.48 18.71; H98 5.79 -3.15 18.17; H99 8.33 -3.15 18.47; H100 9.23 -1.81 17.73; H101 8.07 -1.50 19.02; C102 10.62 -1.84 15.44; N103 9.40 -2.54 15.04; C104 9.56 -3.87 15.67; H105 10.66 -0.82 15.08; H106 10.74 -1.82 16.54; H107 11.52 -2.39 15.06; H108 10.52 -4.30 15.34; H109 9.60 -3.79 16.76; H110 8.79 -4.57 15.40", "the path's end": "W50 6.38 -2.57 12.85; W51 5.51 0.04 12.76; W52 4.53 2.55 12.68; W54 9.13 -2.59 12.80; W55 8.23 -0.01 12.69; W58 11.90 -2.59 12.63; W62 3.65 -2.59 12.61; Ta65 8.00 -1.80 15.31; C66 3.62 1.04 15.25; N67 4.83 1.35 14.47; C68 5.78 1.92 15.44; H69 3.02 1.93 15.47; H70 2.94 0.31 14.74; H71 3.88 0.55 16.20; H72 6.77 2.04 14.99; H73 5.88 1.25 16.30; H74 5.43 2.89 15.81; C75 5.80 -4.14 15.49; N76 6.10 -2.75 15.11; C77 5.09 -1.88 15.73; H78 5.69 -4.26 16.57; H79 6.57 -4.83 15.14; H80 4.84 -4.45 15.04; H81 5.33 -0.84 15.51; H82 5.05 -2.03 16.81; H83 4.09 -2.08 15.31; C84 7.99 0.47 17.31; N85 8.61 -0.04 16.09; C86 9.77 0.78 15.83; H87 7.06 -0.05 17.54; H88 7.78 1.54 17.21; H89 8.66 0.34 18.16; H90 9.50 1.81 15.54; H91 10.39 0.39 15.02; H92 10.40 0.84 16.74; C93 7.20 -3.25 18.17; N94 8.06 -2.48 17.30; C95 9.30 -2.25 18.04; H96 6.15 -3.16 17.90; H97 7.29 -2.89 19.20; H98 7.46 -4.33 18.19; H99 9.84 -3.19 18.24; H100 9.97 -1.57 17.51; H101 9.09 -1.81 19.03; C102 11.06 -2.51 15.32; N103 9.72 -2.96 14.96; C104 9.60 -4.34 15.43; H105 11.19 -1.44 15.19; H106 11.33 -2.78 16.35; H107 11.84 -3.08 14.73; H108 10.35 -4.99 14.91; H109 9.85 -4.42 16.50; H110 8.61 -4.74 15.27"}, "notes_on_the_results": {"doubts": ["By the path's start, W50–Ta65, W51–Ta65, W54–Ta65, W54–N103 and W55–Ta65 formed, and Ta65–N103 parted too. The equation doesn't show that, and the energies include it.", "Another proposed path, which might be lower, came to nothing in DFT. It reacted in another way first.", "One of the potential's lowest adsorbed complexes reacted as DFT relaxed it, by this step or another, so there may be a way with no barrier, or a deeper well before the saddle."]}, "run_times": ["search for the step's paths with the learned potential PET-MAD and D3(BJ) (110 atoms): 7,827 s on 16 vCPUs (AMD EPYC).", "first guesses at the step's saddles with the learned potential PET-MAD and D3(BJ) (110 atoms): 618 s on 16 vCPUs (Intel Xeon).", "searches for saddles and their ends with a learned potential, and not DFT, 3 runs (110 atoms): 13 to 651 s each on one shared H100.", "turning groups about their bonds, with no energies: 3 s on 4 vCPUs (Intel Xeon).", "relaxations with a learned potential, and not DFT, 2 runs (110 atoms): 36 to 108 s each on one shared H100.", "checks of the proposed structures with the learned potential PET-MAD and D3(BJ), 2 runs (110 atoms): 18 to 285 s each on 8 vCPUs (Intel Xeon).", "r²SCAN+rVV10 relaxation in our DFT code, with the learned potential PET-MAD choosing the steps, 8 runs (64 to 110 atoms): 101 to 397 s each on 16 vCPUs (AMD EPYC).", "r²SCAN+rVV10 single point in our DFT code, with a search for lower electronic states, 11 runs (64 to 110 atoms): 488 to 2,790 s each on 16 vCPUs (AMD EPYC, Intel Xeon, Intel Xeon 6975P-C).", "r²SCAN+rVV10 relaxation of a molecule in our DFT code, with the learned potential PET-MAD choosing the steps (46 atoms): 51 s on 16 vCPUs (AMD EPYC).", "r²SCAN+rVV10 single point of a molecule in our DFT code, with a search for lower electronic states (46 atoms): 48 s on 16 vCPUs (AMD EPYC).", "r²SCAN+rVV10 search for saddles and their ends in our DFT code, with the learned potential PET-MAD choosing the steps (110 atoms): 18,384 s on 16 vCPUs (Intel Xeon).", "search for the lowest product with the learned potential PET-MAD and D3(BJ) (110 atoms): 650 s on 16 vCPUs (AMD EPYC).", "rev-vdW-DF2 single point in our DFT code, with a search for lower electronic states, 2 runs (64 to 110 atoms): 390 to 517 s each on 16 vCPUs (AMD EPYC).", "RPBE single point in our DFT code, with a search for lower electronic states, 2 runs (64 to 110 atoms): 322 to 378 s each on 16 vCPUs (AMD EPYC).", "rev-vdW-DF2 single point of a molecule in our DFT code, with a search for lower electronic states (46 atoms): 58 s on 16 vCPUs (Intel Xeon).", "RPBE single point of a molecule in our DFT code, with a search for lower electronic states (46 atoms): 44 s on 16 vCPUs (Intel Xeon).", "rev-vdW-DF2 single points on 3 structures in our DFT code, with a search for lower electronic states (110 atoms): 1,541 s on 16 vCPUs (AMD EPYC).", "RPBE single points on 3 structures in our DFT code, with a search for lower electronic states (110 atoms): 2,134 s on 16 vCPUs (Intel Xeon).", "r²SCAN+rVV10 force constants by finite differences in our DFT code, 5 runs (46 to 110 atoms): 248 to 8,386 s each on 16 vCPUs (AMD EPYC, Intel Xeon)."]}